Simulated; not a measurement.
{"formula": "Ba2VN3", "space_group": "Cmce", "property": "surface energy and band edges", "of": {"face": "(0 1 0)", "termination": "Ba, with N at 0.47 Å beneath it as cut"}, "method": {"name": "r²SCAN on a slab, with HSE06 for the band edges that are marked so", "program": "dft", "known_error": "In our tests on ten faces, ionisation energies were on average 0.4 eV off in HSE06 and 0.8 in r²SCAN, and up to 1.1 and 1.7 too low (MgO), and seven faces' affinities 0.3 and 0.4 eV off on average, and up to 0.9 and 1.2; the surface energy is untested."}, "notes": ["The cut breaks 10.5 Ba–N (2.82 to 2.84 Å) bonds per nm², for the two new faces together.", "The slab is bare and stoichiometric. A learned potential (PET-OMat) chose its cut and starting positions, from which r²SCAN relaxed it, with its middle held. A reconstruction may have been missed.", "The remaining notes are on the crystal's structure and ground state.", "The gap in r²SCAN is typically 20 to 30% too narrow, by our tests."], "caution": "The crystal's structure or ground state is in some doubt; see the notes after the results.", "values": {"surface_energy_J_per_m2": 0.5, "ionisation_energy_eV": 2.03, "electron_affinity_eV": 0.25, "ionisation_energy_hse06_eV": 2.32, "electron_affinity_hse06_eV": -0.08, "tensile_surface_stress_averaged_over_directions_N_per_m": 1.7, "outer_atoms_move_out_from_slab_middle_A": {"Ba": -0.16}}, "structure": {"cell": {"a": 5.885, "b": 11.576, "c": 12.998}, "sites": [["Ba", "8f", 0, 0.0558, 0.1456], ["Ba", "8f", 0, 0.1411, 0.5775], ["V", "8f", 0, 0.245, 0.3321], ["N", "8e", 0.25, 0.277, 0.25], ["N", "8f", 0, 0.0961, 0.3658], ["N", "8f", 0, 0.1665, 0.9426]], "relaxed_in": "r²SCAN", "starting_structure": "a calculated one from the Materials Project", "slab": {"atoms": 72, "thickness_A": 17.4, "surface_cell": {"a": 5.89, "b": 13.0, "gamma": 90.0}}}, "ground_state": {"method": "r²SCAN", "program": "dft", "energy_above_hull_meV_per_atom": 0, "magnetic_order": "none"}, "notes_on_the_results": {"notes": ["The remaining notes are on the crystal's structure and ground state.", "Learned potentials relaxed some other structures of this formula and put them higher, and DFT didn't calculate them, so one may still be lower."]}, "run_times": {"this_property": ["The learned potential PET-OMat, first guess at the structure, which DFT may not use (24 atoms): 7 s on 4 vCPUs (Intel Xeon).", "The learned potential PET-OMat, screening and relaxations of candidate slabs, 3 runs (at most 128 atoms): from 39 s (1 face) to 6.2 min (14 faces) on 16 vCPUs (Intel Xeon), summing to 8.8 min.", "r²SCAN relaxation in a fixed cell, 6 runs (cell with vacuum): from 14 s (24 atoms, 9 k-points, 6 steps) to 60 s (72 atoms, 9 k-points, 8 steps) on 16 vCPUs (AMD EPYC), summing to 3.5 min.", "r²SCAN single point, 5 runs (cell with vacuum): from 20 s (48 atoms, 8 k-points) to 38 s (72 atoms, 8 k-points) on 16 vCPUs (AMD EPYC), summing to 2.4 min.", "r²SCAN single point, 7 runs: from 10 s (24 atoms, 9 k-points, cell with vacuum) to 31 s (24 atoms, 40 k-points) on 4 vCPUs (AMD EPYC), summing to 2.9 min.", "r²SCAN single point with band energies, 3 runs (cell with vacuum): from 56 s (48 atoms, 16 k-points, bands at 26 k-points) to 92 s (72 atoms, 8 k-points, bands at 18 k-points) on 16 vCPUs (AMD EPYC), summing to 3.7 min.", "r²SCAN single point with band energies (24 atoms, 24 k-points, bands at 1 k-point): 16 s on 4 vCPUs (AMD EPYC).", "HSE06 single point with band energies (24 atoms, 24 k-points, bands at 1 k-point): 30 s on 16 vCPUs (AMD EPYC).", "HSE06 single point, 3 runs (cell with vacuum): from 4.1 min (24 atoms, 9 k-points) to 16 min (48 atoms, 3 k-points) on 16 vCPUs (AMD EPYC), summing to 29 min.", "Together these used 13 vCPU-hours.", "These runs were for 3 cuts of its faces together."]}}